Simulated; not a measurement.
{"material": "amorphous SiO₂/largely crystalline HfO₂ with an oxide layer of 50% Be and 50% Ge", "family": "dipole layers between amorphous silica and largely crystalline hafnia", "design": {"dopant": "Be", "codopant": "Ge", "share": 50}, "added_cations_1e14_per_cm2": {"Be": 3.63, "Ge": 3.63}, "method": "Learned potentials made this structure. NEP89 quenched the two films, and PET-MAD relaxed them, and then, with every mass set to 25 u, melted the middle of the stack at 5000 K, held it at 3200 K for 4.5 ps, cooled it to 1400 K in 9 ps and then to 100 K, and relaxed it. r²SCAN at 500 eV (PAW, Γ point, dipole correction) then relaxed it for up to 12 steps, towards 0.12 eV/Å. Atoms tagged 0 stayed where the potentials put them, and those tagged 2 moved as one body. The undoped stacks' and crystalline oxides' values were calculated beforehand in the DFT code, with the same PAW files. A threshold shift is the vacuum step of a blank, which is the same stack with a layer of HfO₂, less this stack's.", "check_against_measurements": "This method missed its check: for six elements, differences between mean shifts were 0.32 V off, where 0.25 was allowed and predicting no change gives 0.44. That supports a large change's direction, and not its size. The other quantities are unchecked. No measured shift was compared for Be. No measured shift was compared for Ge.", "limits": "There is no silicon channel, gate metal or fixed charge, and the layer was put at the interface by hand. The potentials have no explicit long-range electrostatics. PET-MAD's energies favour large dipoles more than r²SCAN's do, so it probably exaggerates differences between layers. The slab's free faces can set its gap. The melt's height is fixed by an assumed volume for each oxide, which the added thickness mostly repeats.", "note": "This is one small glass. Its step scatters from glass to glass by 0.6 to 1.2 V, depending on the layer, so only the mean of many is a prediction. A state's shares are as the DFT code divides it among the atoms, and another division would give other shares.", "zero_of_the_shifts": "The blank only adds HfO₂ to HfO₂, which should shift nothing, yet its vacuum step lies 0.26 ± 0.05 V from that of the stack with no layer, for an unknown cause. So the zero of these shifts is unsure by about that much, and those from the blank were mostly more negative than the measured ones.", "threshold_shift_of_all_cells_V": {"mean": 0.158, "standard_error": 0.072, "cells": 126, "mean_from_the_stack_with_no_layer": 0.423}, "r2SCAN": {"vacuum_step_hafnia_less_silica_eV": -0.342, "slab_gap_eV": 3.617, "highest_filled_state_shares": {"Si": 0.0, "O": 0.96, "Hf": 0.04, "Be": 0.0, "Ge": 0.0}, "lowest_empty_state_shares": {"Si": 0.01, "O": 0.49, "Hf": 0.23, "Be": 0.02, "Ge": 0.25}, "threshold_shift_V": -0.51, "largest_force_left_eV_per_angstrom": 0.086, "dopants": {"Be": {"effective_coordination_number": 2.96, "oxygen_bond_angstrom": 1.549, "share_of_its_oxygens_on_Si": 0.0, "share_of_its_oxygens_on_Hf": 0.82}, "Ge": {"effective_coordination_number": 4.2, "oxygen_bond_angstrom": 1.797, "share_of_its_oxygens_on_Si": 0.0, "share_of_its_oxygens_on_Hf": 0.82}}, "Si_O_Si_bridges": 47, "oxygens_on_one_Si": 2, "O_O_bonds": 0}, "structure_from_the_learned_potentials": {"cell_angstrom": [10.5, 10.5, 28.0], "elements": "Si O Si O O O O O O Si O O O O Si Si O Si O Si O O O O Si O Si Si O O Si O O Si Si Si O O O Si O Si O O O Si Si Si Si O O O O O O O O O O O Si Si O O Si O O Si O O O O O O O Hf Hf O O Hf O O O Hf O O Hf O Hf O O Hf O Hf O O Hf Hf O O Hf O O Hf O O O O Hf Hf Hf O O O O O Hf O Hf O O O O O O O O Hf Hf O O O Hf Hf Hf O O O O O O Hf Hf O O Be O O Be Ge O O O O O O O O Be Ge O Be Ge Ge", "tags": "00010100001101010001111001111001111101100101001000011001000111011110001111212111112121212121211111221211212122221112212222211211122122121222122211111111111111111111", "positions_angstrom": [[9.522, 5.212, 6.257], [1.116, 10.161, 7.467], [8.882, 2.516, 6.25], [1.836, 9.779, 11.872], [2.77, 6.05, 5.424], [0.727, 3.758, 18.003], [8.828, 3.955, 5.473], [6.67, 3.954, 8.823], [2.35, 8.626, 5.542], [1.227, 9.735, 5.878], [0.819, 7.487, 12.872], [9.677, 5.496, 12.246], [7.623, 1.512, 5.983], [4.476, 8.383, 9.785], [9.323, 7.994, 6.196], [3.392, 4.424, 8.995], [2.025, 3.406, 5.162], [4.542, 7.228, 8.707], [2.175, 1.933, 7.212], [2.874, 0.27, 11.032], [8.551, 1.325, 10.506], [0.797, 1.845, 9.386], [2.513, 1.816, 11.404], [5.944, 7.46, 7.889], [6.15, 8.318, 6.509], [4.33, 10.187, 11.538], [10.054, 7.021, 11.888], [9.634, 7.936, 9.271], [2.729, 0.199, 9.408], [8.635, 5.38, 7.624], [1.447, 2.0, 5.755], [8.12, 7.432, 9.728], [6.168, 2.226, 10.768], [7.54, 8.228, 11.049], [9.428, 4.068, 11.507], [1.455, 2.769, 10.578], [1.71, 0.561, 5.034], [4.264, 3.098, 9.253], [6.109, 7.9, 11.741], [3.375, 7.465, 5.992], [9.518, 6.581, 5.414], [7.476, 1.872, 11.674], [7.717, 8.217, 6.089], [4.249, 5.766, 9.37], [3.365, 7.484, 7.618], [2.111, 4.739, 6.138], [2.196, 8.455, 12.738], [8.258, 4.146, 8.6], [6.875, 0.624, 7.149], [3.033, 4.495, 7.434], [9.944, 7.774, 7.702], [7.03, 1.013, 12.951], [0.31, 3.236, 11.605], [5.924, 9.937, 6.601], [8.842, 2.826, 7.848], [9.751, 9.526, 9.671], [4.935, 7.755, 5.537], [0.576, 4.932, 6.636], [10.242, 9.147, 5.508], [0.104, 7.174, 10.349], [8.434, 10.476, 9.609], [5.795, 2.667, 9.265], [5.98, 1.523, 8.141], [8.76, 8.002, 12.122], [4.675, 8.587, 11.357], [9.036, 4.378, 9.98], [4.567, 0.314, 15.185], [1.67, 0.915, 8.365], [10.326, 1.927, 5.878], [8.086, 10.448, 7.994], [2.11, 4.134, 9.96], [3.495, 7.744, 12.1], [3.489, 2.13, 17.083], [5.749, 2.772, 15.075], [1.448, 4.789, 22.961], [0.931, 7.365, 15.207], [8.453, 6.234, 21.431], [10.323, 9.428, 15.254], [5.722, 4.2, 17.818], [10.261, 7.889, 18.895], [7.335, 9.877, 15.996], [1.398, 1.285, 19.355], [6.696, 2.398, 20.955], [10.134, 2.321, 18.77], [1.441, 2.345, 22.898], [8.867, 1.511, 14.926], [3.196, 3.641, 22.537], [3.034, 3.207, 14.831], [6.698, 3.648, 22.541], [9.04, 9.221, 17.889], [4.951, 10.039, 22.958], [3.261, 1.041, 18.677], [10.194, 7.641, 20.94], [3.058, 7.967, 18.671], [8.352, 0.99, 19.28], [0.406, 2.762, 14.958], [6.769, 1.137, 14.958], [4.089, 8.77, 15.83], [6.701, 10.368, 21.144], [8.454, 10.046, 22.955], [6.751, 2.737, 18.808], [3.201, 5.112, 21.146], [6.416, 5.488, 14.885], [6.609, 7.382, 18.658], [10.197, 10.367, 21.134], [3.406, 4.987, 17.449], [3.196, 2.391, 20.95], [8.503, 3.529, 18.859], [4.951, 0.982, 21.435], [10.201, 8.895, 22.524], [1.448, 0.979, 21.423], [10.189, 2.395, 20.944], [8.466, 6.769, 19.323], [1.836, 0.547, 15.222], [8.748, 4.199, 15.756], [8.449, 2.353, 22.907], [4.951, 6.23, 21.434], [4.05, 5.81, 14.769], [3.202, 8.893, 22.528], [6.711, 7.646, 20.949], [3.204, 7.639, 20.945], [3.203, 10.364, 21.137], [4.945, 4.791, 22.966], [6.54, 9.32, 18.647], [10.186, 1.125, 17.175], [1.45, 7.598, 22.893], [5.083, 1.367, 19.36], [1.467, 5.381, 17.421], [4.684, 4.302, 15.786], [8.46, 7.602, 22.906], [6.7, 5.118, 21.152], [7.576, 6.9, 16.824], [8.448, 0.986, 21.429], [1.45, 6.225, 21.427], [8.701, 8.493, 16.012], [4.944, 2.348, 22.911], [6.952, 1.45, 17.218], [4.956, 7.599, 22.904], [8.45, 4.796, 22.962], [10.199, 5.112, 21.141], [4.914, 6.307, 19.338], [6.706, 8.896, 22.534], [10.196, 3.642, 22.533], [1.452, 10.039, 22.948], [4.858, 7.719, 17.378], [1.543, 3.785, 14.913], [2.462, 8.531, 14.336], [1.258, 5.331, 15.323], [9.388, 3.004, 15.12], [3.276, 1.526, 15.445], [1.389, 8.971, 19.047], [9.153, 6.904, 14.745], [3.53, 9.798, 17.806], [10.425, 7.063, 17.009], [5.415, 8.102, 14.632], [7.271, 9.717, 10.474], [1.478, 6.436, 19.17], [8.237, 3.233, 12.215], [5.333, 6.595, 14.549], [7.65, 10.462, 17.963], [2.374, 7.571, 16.675], [4.618, 5.122, 18.379], [8.02, 5.702, 15.521], [0.084, 0.891, 15.503]]}, "structure_after_r2SCAN": {"cell_angstrom": [10.5, 10.5, 28.0], "elements": "Si O Si O O O O O O Si O O O O Si Si O Si O Si O O O O Si O Si Si O O Si O O Si Si Si O O O Si O Si O O O Si Si Si Si O O O O O O O O O O O Si Si O O Si O O Si O O O O O O O Hf Hf O O Hf O O O Hf O O Hf O Hf O O Hf O Hf O O Hf Hf O O Hf O O Hf O O O O Hf Hf Hf O O O O O Hf O Hf O O O O O O O O Hf Hf O O O Hf Hf Hf O O O O O O Hf Hf O O Be O O Be Ge O O O O O O O O Be Ge O Be Ge Ge", "tags": "00010100001101010001111001111001111101100101001000011001000111011110001111212111112121212121211111221211212122221112212222211211122122121222122211111111111111111111", "positions_angstrom": [[9.522, 5.212, 6.257], [1.116, 10.161, 7.467], [8.882, 2.516, 6.25], [1.798, 9.822, 11.741], [2.77, 6.05, 5.424], [0.729, 4.1, 17.89], [8.828, 3.955, 5.473], [6.67, 3.954, 8.823], [2.35, 8.626, 5.542], [1.227, 9.735, 5.878], [0.783, 7.581, 12.829], [9.682, 5.521, 12.252], [7.623, 1.512, 5.983], [4.462, 8.388, 9.779], [9.323, 7.994, 6.196], [3.387, 4.429, 8.996], [2.025, 3.406, 5.162], [4.542, 7.228, 8.707], [2.175, 1.933, 7.212], [2.888, 0.31, 10.992], [8.535, 1.342, 10.492], [0.788, 1.834, 9.384], [2.52, 1.848, 11.38], [5.944, 7.46, 7.889], [6.15, 8.318, 6.509], [4.321, 10.206, 11.524], [10.031, 7.049, 11.877], [9.609, 7.944, 9.267], [2.782, 0.247, 9.366], [8.635, 5.38, 7.624], [1.447, 2.0, 5.755], [8.086, 7.454, 9.694], [6.148, 2.233, 10.754], [7.5, 8.236, 11.023], [9.422, 4.101, 11.496], [1.441, 2.781, 10.566], [1.71, 0.561, 5.034], [4.256, 3.103, 9.233], [6.076, 7.898, 11.717], [3.375, 7.465, 5.992], [9.518, 6.581, 5.414], [7.464, 1.909, 11.656], [7.717, 8.217, 6.089], [4.248, 5.768, 9.367], [3.365, 7.484, 7.618], [2.111, 4.739, 6.138], [2.147, 8.546, 12.672], [8.258, 4.146, 8.6], [6.875, 0.624, 7.149], [3.033, 4.495, 7.434], [9.944, 7.774, 7.702], [7.026, 1.071, 12.937], [0.289, 3.246, 11.583], [5.924, 9.937, 6.601], [8.842, 2.826, 7.848], [9.736, 9.532, 9.674], [4.935, 7.755, 5.537], [0.576, 4.932, 6.636], [10.242, 9.147, 5.508], [0.073, 7.167, 10.332], [8.424, 10.485, 9.612], [5.785, 2.672, 9.256], [5.98, 1.523, 8.141], [8.725, 8.01, 12.08], [4.644, 8.599, 11.356], [9.051, 4.41, 9.963], [4.496, 0.636, 15.099], [1.67, 0.915, 8.365], [10.326, 1.927, 5.878], [8.086, 10.448, 7.994], [2.092, 4.142, 9.938], [3.436, 7.783, 12.078], [3.552, 2.524, 16.984], [5.714, 3.082, 14.96], [1.436, 5.23, 22.897], [0.869, 7.645, 15.162], [8.441, 6.675, 21.367], [10.22, 9.839, 15.139], [5.718, 4.587, 17.741], [10.235, 8.293, 18.832], [7.24, 10.19, 15.934], [1.397, 1.709, 19.282], [6.684, 2.839, 20.891], [10.126, 2.697, 18.7], [1.429, 2.786, 22.835], [8.781, 1.873, 14.884], [3.184, 4.082, 22.474], [2.961, 3.512, 14.747], [6.686, 4.089, 22.478], [9.007, 9.609, 17.805], [4.939, 10.48, 22.894], [3.26, 1.463, 18.604], [10.183, 8.082, 20.876], [3.022, 8.389, 18.617], [8.33, 1.385, 19.219], [0.339, 3.072, 14.875], [6.727, 1.44, 14.913], [4.021, 9.112, 15.755], [6.689, 10.809, 21.081], [8.442, 10.487, 22.892], [6.748, 3.131, 18.739], [3.189, 5.553, 21.082], [6.398, 5.82, 14.825], [6.586, 7.793, 18.605], [10.185, 10.808, 21.07], [3.386, 5.347, 17.423], [3.184, 2.832, 20.886], [8.495, 3.913, 18.774], [4.939, 1.423, 21.372], [10.189, 9.336, 22.46], [1.436, 1.42, 21.359], [10.178, 2.836, 20.88], [8.45, 7.189, 19.264], [1.786, 0.86, 15.278], [8.73, 4.561, 15.734], [8.437, 2.794, 22.843], [4.939, 6.671, 21.37], [4.002, 6.065, 14.732], [3.19, 9.334, 22.464], [6.699, 8.087, 20.885], [3.192, 8.08, 20.881], [3.191, 10.805, 21.073], [4.933, 5.232, 22.902], [6.52, 9.726, 18.606], [10.11, 1.505, 17.108], [1.438, 8.039, 22.829], [5.072, 1.792, 19.292], [1.464, 5.75, 17.398], [4.642, 4.571, 15.745], [8.448, 8.043, 22.842], [6.688, 5.559, 21.088], [7.541, 7.268, 16.77], [8.437, 1.427, 21.365], [1.438, 6.666, 21.363], [8.653, 8.866, 15.936], [4.932, 2.789, 22.848], [6.934, 1.819, 17.145], [4.944, 8.04, 22.84], [8.438, 5.237, 22.899], [10.188, 5.553, 21.078], [4.914, 6.697, 19.271], [6.694, 9.337, 22.47], [10.184, 4.083, 22.47], [1.44, 10.48, 22.884], [4.826, 8.137, 17.318], [1.482, 4.099, 14.87], [2.378, 8.794, 14.246], [1.22, 5.649, 15.297], [9.328, 3.346, 15.095], [3.221, 1.851, 15.381], [1.356, 9.383, 18.972], [9.137, 7.242, 14.702], [3.489, 10.212, 17.749], [10.394, 7.441, 16.96], [5.287, 8.393, 14.522], [7.248, 9.731, 10.459], [1.451, 6.842, 19.118], [8.205, 3.288, 12.17], [5.265, 6.878, 14.515], [7.637, 10.851, 17.909], [2.336, 7.93, 16.621], [4.624, 5.529, 18.297], [7.982, 6.054, 15.492], [0.012, 1.229, 15.438]]}, "run_times": ["melt and quench of 2 cells with the learned potential PET-MAD, 64 runs (164 atoms): 3,076 to 6,267 s each on 4 vCPUs (AMD EPYC).", "r²SCAN relaxation, 128 runs (164 atoms): 103 to 547 s each on 16 vCPUs (AMD EPYC, Intel Xeon).", "HSE06 single point, 4 runs (164 atoms): 415 to 1,285 s each on 16 vCPUs (AMD EPYC, Intel Xeon)."]}